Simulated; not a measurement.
{"title": "The residual resistivity of amorphous Co35W65", "composition, at.%": {"Co": 35.0, "W": 65.0}, "series": ["The residual resistivity of amorphous Co–W"], "method": "The Kubo–Greenwood formula, summed by our own script on the levels and velocities of plane-wave PAW DFT in VASP 6.6.1, in PBEsol, r²SCAN and LDA, all on structures that PBEsol relaxed at 400 eV on 2×2×2 k-points. Each method has one self-consistent run on each cell, on 8 other inequivalent k-points, at 400 eV, with a Gaussian smearing of 0.1 eV and the PBE PAW datasets Co and W. The moments are collinear and began parallel, but were free to turn over, and no other magnetic order was tried. Each spin's resistivity is fitted alone, and the two are combined in parallel, as if no spin flipped. PBEsol comes first, since r²SCAN tends to overestimate metals' moments. Since weak moments are easily lost, each run's charge first settled without spin, and moments of 0.8 μB on each Co then had 20 steps of plain mixing, before Pulay's. The atoms' relaxation lacked that care, and may have had smaller moments or none. A periodic cell conducts perfectly by itself, so each one's conductivity, as a mean over directions, was summed with an added scattering rate η of 0.1 to 0.5 eV (a Lorentzian's half width), and fitted to 1/(ρ + aη) + cη. The result is the cells' mean ρ, and the extrapolation is our own. The atoms are at rest, so it leaves out phonons, as well as grain boundaries, surfaces, spin–orbit coupling and localisation beyond the cell.", "structures found by": "Three glasses of 140 atoms in a cube were quenched on the learned potential PET-MAD-XS, which has no spin, with every mass set to 40 u. Each random packing was held at 4200 K for 4 ps, cooled to 1260 K at a fixed volume, in 20 ps, and then further at zero pressure. The learned potential PET-MAD relaxed its atoms, and PBEsol then relaxed those and its volume. That is a far faster quench than any real one, and a deposited film may be less dense, differently ordered, partly crystalline or of several phases.", "our tests": "We haven't tested the size of the glass's cell, or the speed of its quench.", "lab check": "This method missed its lab check on glasses. r²SCAN (or PBEsol, for one with moments) was off by a factor of 1.5 on average, where our limit for passing is 1.35, against the measured resistivities of 14 amorphous alloys of transition metals with Si, Al or N. It was too low for 12 of them, and sevenfold too low for the richest in Si. It also put two of Ti with Si in the wrong order, among three pairs that differ only in composition. All were of two elements, only one had N, and none had Cu, Ru, Rh, Ir, B, C, O or two transition metals.", "doubts": ["Its moments began parallel, and its electrons' spins never flip. Unaligned moments or spin–orbit coupling could raise the value. r²SCAN tends to overestimate metals' moments.", "Some of these results are doubtful; see the notes after them."], "results": {"PBEsol": {"the residual resistivity, in µΩ·cm": 122, "the same from each cell alone, µΩ·cm": [123, 120, 122], "the same from η of 0.2 to 0.6 eV, µΩ·cm": 121, "the same for each spin alone, along the starting moments and against them, as a mean over the cells with spin, µΩ·cm": [240, 240]}, "r²SCAN": {"the residual resistivity, in µΩ·cm": 135, "the same from each cell alone, µΩ·cm": [136, 134, 135], "the same from η of 0.2 to 0.6 eV, µΩ·cm": 134, "the same for each spin alone, along the starting moments and against them, as a mean over the cells with spin, µΩ·cm": [260, 280]}, "LDA": {"the residual resistivity, in µΩ·cm": 119, "the same from each cell alone, µΩ·cm": [120, 118, 119], "the same from η of 0.2 to 0.6 eV, µΩ·cm": 118, "the same for each spin alone, along the starting moments and against them, as a mean over the cells with spin, µΩ·cm": [240, 240]}}, "the methods' range, as % of their mean": 13, "each element's rough share of the states at the Fermi level within the atoms' spheres, in PBEsol, %": {"Co": 48, "W": 52}, "the relaxed cells, in PBEsol": {"density, g/cm³": 16.8, "shortest and typical distance from an atom of the first element to the nearest of the second, Å": {"Co–Co": [2.23, 2.39], "Co–W": [2.21, 2.42], "W–W": [2.41, 2.61]}}, "the first cell": {"vectors, Å": [[12.457, 0.0, 0.0], [0.0, 12.457, 0.0], [0.0, 0.0, 12.457]]}, "notes_on_the_results": {"doubts": ["A relaxation stopped early, with forces of up to 0.11 eV/Å and pressures of up to 0.5 GPa."]}, "run_times": ["melting and quenching, on the learned potential PET-MAD-XS, 3 runs (140 atoms): 1,261 to 1,273 s each on 4 vCPUs (AMD EPYC).", "relaxations with the learned potential PET-MAD, and not DFT, 3 runs (140 atoms): 25 to 30 s each on 4 vCPUs (Intel Xeon).", "PBEsol test for moments, in VASP, 3 runs (140 atoms): 1,506 to 2,242 s each on 32 vCPUs (AMD EPYC, Intel Xeon).", "PBEsol relaxation, in VASP, 9 runs (140 atoms): 730 to 8,783 s each on 32 vCPUs (AMD EPYC, Intel Xeon).", "r²SCAN single point with optical matrix elements, in VASP, 3 runs (140 atoms): 4,215 to 8,453 s each on 32 vCPUs (AMD EPYC, Intel Xeon).", "PBEsol single point with optical matrix elements, in VASP, 3 runs (140 atoms): 3,391 to 5,989 s each on 32 vCPUs (AMD EPYC, Intel Xeon).", "LDA single point with optical matrix elements, in VASP, 3 runs (140 atoms): 3,321 to 5,225 s each on 32 vCPUs (AMD EPYC, Intel Xeon)."]}